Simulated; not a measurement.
{"material": "amorphous In₇₂Mg₂₈ oxide", "nominal_atomic_percent": {"In": 30.51, "Mg": 11.86, "O": 57.63}, "how_its_cells_were_made": "The learned potential PET-MAD-S 1.6 cooled 6 melts of about 98 atoms (starting temperature 3200 to 3700 K) at 72 to 210 K/ps, with its pressure corrected to DFT's, to 45% of their starting temperature, and then to 300 K in a few ps. VASP, in r²SCAN+rVV10 without spin, then relaxed each glass's atoms and volume at 0 K. Springs kept the hot anions from pairing. So fast a quench leaves more disorder than a real glass has, and the composition may really crystallise or unmix.", "cell": "Number 6 of 6. One cell's values scatter about the glass's.", "atoms_in_the_cell": {"In": 30, "Mg": 11, "O": 56}, "structure": {"method": "A learned potential's quench, last relaxed in r²SCAN+rVV10 by our DFT code.", "cubic_cell_side_angstrom": 10.786, "positions_angstrom": {"In": [[3.47, 10.68, 4.42], [6.12, 10.74, 2.52], [7.95, 5.86, 5.43], [0.08, 7.33, 9.88], [10.31, 3.74, 4.63], [1.74, 0.0, 7.79], [2.17, 5.03, 9.41], [9.98, 10.17, 10.2], [8.93, 9.13, 2.62], [4.04, 1.99, 1.32], [2.61, 7.51, 0.91], [10.57, 5.97, 2.14], [4.85, 5.3, 6.61], [1.46, 2.05, 10.37], [7.12, 1.87, 10.32], [4.57, 3.0, 8.81], [10.24, 2.33, 7.6], [5.78, 8.74, 5.79], [5.67, 7.48, 2.72], [9.57, 9.0, 6.54], [2.53, 5.76, 3.77], [4.87, 4.99, 0.81], [4.97, 2.94, 4.45], [9.74, 4.0, 10.37], [9.38, 1.58, 2.13], [8.02, 7.05, 8.31], [4.8, 0.57, 7.21], [4.78, 7.84, 9.26], [2.54, 8.03, 7.06], [7.97, 1.4, 5.15]], "Mg": [[1.01, 8.46, 4.36], [1.3, 10.19, 1.69], [7.98, 6.47, 0.51], [7.58, 4.16, 2.5], [6.53, 9.48, 10.61], [3.82, 10.41, 10.12], [7.32, 3.44, 7.58], [2.38, 3.15, 6.29], [0.24, 0.29, 5.05], [0.48, 5.98, 6.64], [7.39, 10.58, 7.94]], "O": [[4.57, 1.14, 3.18], [5.49, 9.84, 8.82], [0.31, 0.76, 9.12], [9.42, 7.58, 1.34], [10.68, 2.52, 0.82], [4.57, 7.25, 7.21], [1.61, 10.28, 3.67], [6.79, 7.51, 9.96], [9.72, 8.68, 8.74], [5.03, 9.25, 3.76], [8.96, 5.16, 3.84], [2.54, 0.62, 0.72], [7.49, 8.68, 7.05], [4.28, 8.76, 0.41], [6.56, 5.82, 1.76], [3.88, 6.46, 2.29], [3.8, 6.19, 10.19], [7.02, 5.48, 7.27], [10.05, 1.76, 4.09], [5.5, 0.61, 0.51], [1.05, 8.89, 0.18], [4.53, 3.67, 2.38], [3.63, 4.53, 5.03], [8.64, 2.86, 9.03], [0.63, 3.57, 9.09], [3.27, 4.28, 7.79], [5.55, 3.36, 6.66], [2.75, 9.22, 8.77], [1.12, 5.92, 0.31], [9.92, 9.12, 4.42], [6.99, 3.0, 4.1], [9.23, 5.99, 9.64], [3.81, 9.66, 6.21], [1.08, 1.5, 6.48], [10.13, 10.52, 1.49], [9.49, 6.82, 6.52], [3.17, 3.34, 10.59], [1.8, 6.95, 5.42], [0.66, 4.13, 6.28], [3.67, 1.66, 5.66], [8.79, 3.13, 6.24], [6.96, 8.93, 1.74], [9.02, 4.85, 1.27], [9.14, 0.35, 6.72], [0.9, 4.58, 3.26], [6.4, 0.1, 5.95], [1.33, 6.65, 8.27], [0.91, 9.42, 6.35], [6.32, 1.64, 8.36], [5.92, 3.76, 10.19], [1.35, 7.4, 2.73], [6.28, 6.94, 4.73], [7.67, 2.42, 1.43], [7.99, 10.68, 9.95], [3.36, 1.19, 8.71], [7.98, 0.2, 3.33]]}}, "density": {"method": "The volume that VASP's r²SCAN+rVV10 gave after the learned potential's quench.", "known_error": "It was 4% from the measured density (root mean square) in 45 oxide glasses and dense films.", "g_per_cm3": 6.1}, "thermal_conductivity": {"method": "Calculated by the harmonic theory of Allen and Feldman, in r²SCAN+rVV10 without spin, by our plane-wave PAW DFT code. That relaxed the cell's atoms again at its volume, to 0.003 eV/Å, and found its force constants by perturbation theory, at 500 eV and Γ. They were interpolated to 4×4×4 wavevectors, with the long-ranged forces of the Born charges. A mode's diffusivity sums its couplings to the others by the heat flux, and we gave that sum's delta function a Gaussian's standard deviation of 1.1 meV, which is four spacings of the lower half of the modes. The modes have Bose–Einstein statistics, and the structure is frozen at every temperature. Anharmonicity, the long free paths of sound waves, any electrons' heat and a film's interfaces are left out.", "known_error": "It usually reads low, and it failed its check on films. For about 55 bulk oxide glasses at room temperature, it gave a median 0.8 of the measured value, and 0.65 to 1.1 for eight in ten. About a quarter of those were measured as diffusivities, which we multiplied by our own heat capacities. For 19 oxide and nitride films the median was 0.8 too, but that range was 0.5 to 1.6, and it predicted the changes between one laboratory's films no better than assuming none. In–Zn and In–Ga–Zn oxides read 0.45 to 0.75, and no oxide of Hf or Zr could be checked. Other temperatures are nearly unchecked, and the cold values can be much lower still, as Si₃N₄'s was at 100 K.", "cautions": ["Some of these results are doubtful; see the notes after them."], "at_300_k_w_per_m_k": 0.812, "along_x_y_and_z_at_300_k_w_per_m_k": [0.823, 0.776, 0.836], "by_temperature_w_per_m_k": {"100 K": 0.425, "150 K": 0.578, "200 K": 0.687, "250 K": 0.761, "300 K": 0.812, "400 K": 0.872, "500 K": 0.904, "600 K": 0.923}, "notes_on_the_results": {"cautions": ["In this cell, the Bragg reflections are near or over our limit for a glass, so there may be some crystalline order."]}}, "dielectric_response": {"method": "Perturbation theory in r²SCAN+rVV10 by our DFT code, on a shifted 2×2×2 mesh, with the ions' part from the harmonic modes at Γ. One soft mode can dominate that part in a cell.", "known_error": "These weren't themselves checked against measurements. In 356 oxide cells both constants were a median 2% above those of a method in VASP, whose static constant erred by about 25% against measured oxides. That one was 1.6 to 1.8 times too high for five of nine films with much La or Zr, and only 0.4 to 0.6 of the four highest measured constants, those of Nb₂O₅, SrTa₂O₆, LaLuO₃ and a bismuth borate.", "electronic_dielectric_constant": 4.13, "static_dielectric_constant": 14.0, "mean_born_charges_e": {"In": 3.16, "Mg": 2.07, "O": -2.1}}, "notes_on_the_results": {"remarks": ["2 of the 6 melts showed Bragg peaks at first, and ended amorphous only when cooled again, faster."]}, "run_times": ["r²SCAN+rVV10 relaxation, perturbation theory with a field and Allen–Feldman sums in our DFT code (97 atoms): 627 s on 16 vCPUs (AMD EPYC)."]}